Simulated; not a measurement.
{"formula": "Li3TmAs2", "space_group": "P-3m1", "property": "electric field gradients and quadrupole couplings", "method": {"name": "r²SCAN", "program": "our DFT code", "known_error": "In our tests on 74 crystals, 83 quadrupole couplings of various elements lay typically 10% from the measured ones, and within 25% four times in five, though small ones can be far off."}, "notes": ["The gradients are for atoms at rest. Vzz is the tensor's principal value of largest size. A coupling is the size of eQVzz/h, for the isotope's tabulated quadrupole moment Q (Stone, IAEA, INDC(NDS)-0833, 2021). A site's number counts its element's sites in the structure's order.", "Any hyperfine field from the 4f moments of Tm is left out.", "The remaining notes are on the crystal's structure and ground state.", "Tm is calculated as trivalent, with its 4f electrons held in the core, so their moment and levels are left out. Its PAW file is pslibrary's, regenerated with an added f projector that was set by agreement with VASP.", "Tm's empty 4f level may really lie below the conduction band, and narrow the gap."], "caution": "The crystal's structure or ground state is in some doubt; see the notes after the results.", "structure": {"cell": {"a": 4.187, "c": 6.705}, "sites": [["Li", "1a", 0, 0, 0], ["Li", "2d", "1/3", "2/3", 0.1489], ["Tm", "1b", 0, 0, 0.5], ["As", "2d", "1/3", "2/3", 0.7475]], "relaxed_in": "r²SCAN", "starting_structure": "a calculated one from the Open Quantum Materials Database"}, "values": {"sites": {"Li1": {"Vzz_1e21_V_per_m2": -0.044, "asymmetry": 0.0, "isotope": "7Li", "quadrupole_coupling_size_MHz": 0.042, "highest_NQR_line_MHz": 0.021}, "Li2": {"Vzz_1e21_V_per_m2": 0.028, "asymmetry": 0.0, "isotope": "7Li", "quadrupole_coupling_size_MHz": 0.027, "highest_NQR_line_MHz": 0.014}, "Tm": {"Vzz_1e21_V_per_m2": null}, "As": {"Vzz_1e21_V_per_m2": 0.77, "asymmetry": 0.0, "Vzz_axis": "along c (towards a neighbouring Li)", "isotope": "75As", "quadrupole_coupling_size_MHz": 5.76, "highest_NQR_line_MHz": 2.88}}}, "ground_state": {"method": "r²SCAN", "program": "our DFT code", "energy_above_hull_meV_per_atom": 1, "magnetic_order_without_4f_moments": "none"}, "notes_on_the_results": {"notes": ["In 10²¹ V/m², Vzz comes out as −2.5 (asymmetry 0.00) at Tm. That isn't given as a value, since the 4f electrons are frozen as a round shell, which leaves out their own gradient.", "By Löwdin's projections, As's p orbital along the axis of Vzz holds 1.52 electrons, and the two across it 1.51 each on average. These counts move charge from anions to cations, so they compare only between sites with like neighbours, and to about 0.03 electron. In our tests an imbalance of under 0.2 electron followed the gradient poorly.", "The remaining notes are on the crystal's structure and ground state.", "In r²SCAN, a gap as narrow as this crystal's is often half the real one, or less."]}, "run_times": {"this_property": ["Our DFT code, r²SCAN single point with electric field gradients (6 atoms, 450 k-points): 12 s on 4 vCPUs (Intel Xeon).", "Our DFT code, r²SCAN single point (6 atoms, 450 k-points): 10 s on 4 vCPUs (Intel Xeon).", "Together these used 88 vCPU-seconds."]}}